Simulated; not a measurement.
{"formula": "Ge3TeSe2", "space_group": "P3m1", "property": "Pockels effect", "method": {"name": "r²SCAN perturbation theory for χ⁽²⁾, the Raman tensors and the Born charges, and r²SCAN+rVV10 finite displacements for the vibrations at Γ, in a clamped cell at 0 K and at low optical frequency", "program": "The DFT code, with our own scripts for combining those by Veithen, Gonze and Ghosez's formula", "known_error": "The error of these figures isn't known, since our tests against measurement counted no such run."}, "notes": ["The values leave out spin–orbit coupling.", "The remaining notes are on the crystal's structure and ground state.", "Without spin–orbit coupling, a narrow gap in r²SCAN+rVV10 of a compound of Sb, Te, Hg or Tl can be too wide as well as too narrow.", "With spin–orbit coupling a gap in r²SCAN+rVV10 is usually too narrow, so it needn't be nearer the real one than the gap without."], "caution": "Some of these results are doubtful; see the notes after them.", "structure": {"cell": {"a": 4.007, "c": 10.456}, "sites": [["Ge", "1a", 0, 0, 0], ["Ge", "1b", "1/3", "2/3", 0.323], ["Ge", "1c", "2/3", "1/3", 0.6801], ["Te", "1a", 0, 0, 0.4702], ["Se", "1b", "1/3", "2/3", 0.8038], ["Se", "1c", "2/3", "1/3", 0.1246]], "relaxed_in": "r²SCAN+rVV10", "starting_structure": "a calculated one from the Open Quantum Materials Database"}, "values": {"largest_r_pm_per_V": null, "largest_n3r_pm_per_V": null, "largest_n3r_over_the_permittivity_along_the_field_pm_per_V": null}, "ground_state": {"method": "r²SCAN+rVV10", "program": "dft", "energy_above_hull_meV_per_atom": 55, "magnetic_order": "none"}, "notes_on_the_results": {"notes": ["This run failed a check, so its figures are only in these notes, as calculated, and aren't given as values. In r²SCAN+rVV10 the least direct gap is only 0.63 eV, under our limit of 0.7 eV, below which a response of third order depends strongly on the gap, and may not be converged.", "The electrons' response keeps r²SCAN's own gap, which is about 0.9 eV on its k-mesh, though a mesh can miss the band edges. The cell is clamped, as above its acoustic resonances, so the part that a piezoelectric strain adds is left out.", "r in pm/V, with its electrons' and its ions' parts in brackets, and x along a and z along c: r₅₁ = +30.1 (+7.12, +23.0), r₂₂ = −13.4 (−5.34, −8.01), r₁₃ = +8.51 (+5.95, +2.57), r₃₃ = +6.49 (+1.13, +5.36), and symmetry gives the rest.", "The largest coefficient for any polarisation of the light and direction of the field is 38.3 pm/V, for light polarised at θ = 51° from z and φ = 30° from x, and a field at θ = 78° from z and φ = 30° from x. The clamped permittivity along that field is 94.9.", "Of that coefficient, taken as positive, the electrons give +10.8 pm/V and the ions +27.5. The ions' largest part comes from the vibration at 99 cm⁻¹ (+26.2 pm/V, with its kinetic energy 52% on Ge and 43% on Se).", "The electrons' refractive index n at low frequency is 5.536 for light polarised across c and 5.061 along it. A field E changes the refractive index n by −n³rE/2.", "The product n³r reaches 5880 pm/V, for about the same light and field as r.", "The ratio of n³r to the clamped permittivity along the field reaches 78.4 pm/V, for light polarised at θ = 59° from z and φ = 30° from x, and a field at θ = 30° from z and φ = 30° from x. There n is 5.394, the clamped permittivity is 50.7, and r is 25.3 pm/V, of which the electrons give +9.18 pm/V and the ions +16.2. The ions' largest parts come from the vibrations at 99 cm⁻¹ (+13.1 pm/V, with its kinetic energy 52% on Ge and 43% on Se) and 161 cm⁻¹ (+2.77 pm/V, with 56% on Ge, 30% on Se and 14% on Te)."]}, "run_times": {"this_property": ["r²SCAN DFPT Raman tensors and χ⁽²⁾ with their ground state (6 atoms, 108 k-points, 720-point k-mesh for the density and further k-points of its own for the field's response): 19 min on 16 vCPUs (AMD EPYC).", "r²SCAN+rVV10 finite-difference Γ-point phonons with their ground state (6 atoms, 243 k-points): 37 s on 16 vCPUs (AMD EPYC).", "r²SCAN DFPT permittivity and Born charges with their ground state (6 atoms, 243 k-points, 1,125-point k-mesh for the density and further k-points of its own for the field's response): 4.5 min on 4 vCPUs (AMD EPYC).", "Together these used 5.4 vCPU-hours."]}}